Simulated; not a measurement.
{"formula": "ZrN", "space_group": "Fm-3m", "property": "the elastic constants, and the bulk, shear and Young's moduli", "method": {"name": "small strains, starting from the crystal as relaxed in optB88-vdW", "program": "VASP 6.6.1", "run_in": "optB88-vdW", "as_run": ["VASP strained the relaxed crystal, in optB88-vdW."], "in_general": "The cell is strained slightly along each independent direction, its atoms are relaxed, and the elastic constants are read from the stresses, in the ground state's own method and magnetic order. The moduli are Hill's means for a dense polycrystal at 0 K. They say how a perfect crystal gives at first, and nothing of when it yields or breaks. Our DFT code, VASP or ABINIT gives the forces and stresses, and our own scripts fit the constants to them. Outside our DFT code they also relax the atoms, and they correct VASP's stress for its cutoff."}, "notes": ["VASP strained the relaxed crystal, in optB88-vdW."], "structure": {"cell": {"a": 4.595}, "sites": [["Zr", "4a", 0, 0, 0], ["N", "4b", 0.5, 0.5, 0.5]], "relaxed_in": "optB88-vdW", "starting_structure": "a measured one from the Crystallography Open Database"}, "values": {"bulk_modulus_in_GPa": 255, "shear_modulus_in_GPa": 149, "Young's_modulus_in_GPa": 374}, "notes_on_the_results": {"notes": ["Elastic constants in GPa (atoms relaxed under strains of about 2%): C₁₁ = 542, C₁₂ = 111, C₄₄ = 116.", "A polycrystal, by Hill's mean: bulk modulus 255 GPa, shear modulus 149 GPa, Young's modulus 374 GPa, Poisson's ratio 0.25."]}, "run_times": {"this_calculation": ["The learned potential PET-OMat, finite-difference Hessian to precondition DFT's relaxation, 2 runs (2 atoms): 1 s each on 4 vCPUs (Intel Xeon).", "VASP, optB88-vdW relaxation in a fixed cell for the elastic constants, 2 runs (2 atoms, 25×25×25 k-mesh, 1 step): 1.9 min each on 16 vCPUs (AMD EPYC).", "Together these used 60 vCPU-minutes."]}}